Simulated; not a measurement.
{"formula": "NbIrSe4", "space_group": "Cm", "property": "effective masses", "method": {"name": "r²SCAN+rVV10 without spin–orbit coupling or phonons, as the bare bands' conductivity masses, averaged over each edge's carriers at 300 K", "program": "The DFT code and BoltzTraP2 26.3.1", "known_error": "In our tests against HSE06 with spin–orbit coupling, r²SCAN's mean masses were 8% off for the electrons of 12 semiconductors and 13% off for the holes of nine, which were mostly too light."}, "notes": ["The layers lie in the bc plane.", "A carrier's mass is the harmonic mean over directions.", "The distance to the next band is the least at one k-point, among the states within 0.1 eV of the edge.", "Spin–orbit coupling on its heavy atoms can change the masses markedly.", "Coordinates of k are in the reciprocal axes of the conventional cell."], "caution": "Some of these results are doubtful; see the notes after them.", "structure": {"cell": {"a": 13.208, "b": 3.598, "c": 5.873, "beta": 109.68}, "sites": [["Ir", "2a", 0, 0, 0], ["Nb", "2a", 0.49, 0, 0.5967], ["Se", "2a", 0.1034, 0, 0.4494], ["Se", "2a", 0.3927, 0, 0.1084], ["Se", "2a", 0.6344, 0, 0.9905], ["Se", "2a", 0.8526, 0, 0.5953]], "relaxed_in": "r²SCAN+rVV10", "starting_structure": "a calculated one from the Alexandria database"}, "values": {"electron_mass_mₑ": 0.7, "electron_masses_by_direction_mₑ": {"along b": 0.32, "at 23° from [10−1]": 1.0, "at 20° from [101]": 5.1}, "electron_mass_within_layers_mₑ": 0.51, "electron_density_of_states_mass_mₑ": 1.2, "effective_density_of_conduction_states_at_300_K_per_cm3": 3.3e+19, "conduction_bottom_at": "zone-boundary point k = (0, 0, 0.5)", "distance_to_the_next_conduction_band_eV": 0.96, "hole_mass_mₑ": 0.87, "hole_masses_by_direction_mₑ": {"normal to the bc plane": 0.48, "along b": 1.1, "along c": 2.1}, "hole_mass_within_layers_mₑ": 1.4, "hole_density_of_states_mass_mₑ": 2.7, "effective_density_of_valence_states_at_300_K_per_cm3": 1.1e+20, "valence_top_at": "near k = (0.2, 0.06, −0.19)", "distance_to_the_next_valence_band_eV": 0.14}, "ground_state": {"method": "r²SCAN+rVV10", "program": "dft", "energy_above_hull_meV_per_atom": 10, "magnetic_order": "none"}, "notes_on_the_results": {"notes": ["HSE06 puts the valence top near k = (0, 0.08, 0), so the holes' masses may differ from these.", "The remaining notes are on the crystal's structure and ground state.", "The crystal lies 10 meV per atom above another structure of this formula, one built by analogy with a form of NbIrTe₄, in space group Pmn2_1.", "In r²SCAN+rVV10, a gap as narrow as this crystal's is often half the real one, or less."]}, "run_times": {"this_property": ["r²SCAN+rVV10 single point with band energies, 2 runs (6 atoms, 200 k-points): 12 s (bands at 1 k-point) and 21 s (bands at 121 k-points) on 4 vCPUs (AMD EPYC).", "r²SCAN+rVV10 single point with band energies, 4 runs (6 atoms, 200 k-points): from 9 s (bands at 244 k-points) to 12 s (bands at 320 k-points) on 16 vCPUs (AMD EPYC), summing to 43 s.", "BoltzTraP2, band interpolation and Boltzmann transport (6 atoms, 4 bands, 607 irreducible k-points): 11 s on 4 vCPUs (AMD EPYC).", "Together these used 14 vCPU-minutes."]}}